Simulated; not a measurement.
{"reaction": "HfF4 + NH3 → HfF3(NH2) + HF", "what": "Exchange of F in hafnium tetrafluoride with NH3, in the gas", "ligands": {"NH2": "amido"}, "about": "Each species is calculated as one uncharged molecule in vacuum, in its lowest form found, whatever its form in a real solid, liquid or vapour. Molecules are chosen to fill series, and some have never been made.", "series": ["Exchange of F in MF4 with NH3, in the gas", "Exchange of X in HfX4 with NH3, in the gas", "Exchange of F in HfF4 with a co-reactant, in the gas"], "method": {"program": "The DFT code, in Gaussian basis sets, with all electrons and scalar relativity (X2C).", "structures": "Shapes, conformers and spins were searched with the learned potential OrbMol-v2. The lowest few of each spin were then relaxed in PBE0-D3(BJ), which also gave the harmonic vibrations. That used x2c-TZVPPall on C and H, and the energies' basis on other atoms.", "energies": "Single points on those structures, each with a search for lower electronic states, in x2c-TZVPPall (quadruple zeta from K on) with added diffuse functions, and with no counterpoise correction. Open shells are unrestricted, and so is a singlet where that lowers it. Each species has the spin that is lowest in ωB97M-V, which is the main method. ωB97M(2) is a double hybrid.", "CCSD(T)": "On restricted Hartree–Fock orbitals, in x2c-TZVPPall, plus MP2's change on going to x2c-QZVPPall with added diffuse functions. Hf to Hg instead have cc-pwCVTZ-PP and cc-pwCVQZ-PP, with core potentials. The valence is correlated, with any shells just under it, and the rest is frozen. It isn't extrapolated to a complete basis.", "thermal_terms": "An ideal gas at 1 bar, of rigid rotors with PBE0-D3(BJ)'s unscaled harmonic vibrations. The entropy of modes under about 100 cm⁻¹ is damped by Grimme's formula. Only one conformer counts, so entropies and free energies of floppy molecules are rough. All the methods share these terms, and the spin–orbit shift.", "charges_and_bond_orders": "Intrinsic charges and spin populations come from the DFT code's own form of intrinsic atomic orbitals, and bond orders are Wiberg–Mayer indices in similar orbitals.", "spin_orbit_coupling": "Its shift is that of self-consistent two-component PBE0, in a triple-zeta basis with spin–orbit core potentials on heavy atoms. A light degenerate radical has its first-order lowering instead, and a free F, Cl or Br atom has its hydride's shift plus that lowering (an atom's from the DFT code's built-in PBE atom)."}, "check_against_measurements": "This reaction counts as unchecked, as the check had too few cases like it. On 30 measured exchange enthalpies (nearly all the mean, per ligand, of replacing all of a centre's halides, methyls or hydrides with HF or water), ωB97M-V is off by a mean of 5 kJ/mol (11%), and passes the marks that were set beforehand.", "check_of_the_search": "Of 139 random reactions that were searched again, with 2.5 times the effort and other random starts, 0 of 263 species and 2 of 32 saddles came out over 4 kJ/mol lower. The largest fall in a barrier was 41 kJ/mol (13%). The reaction enthalpies moved by a mean of 0.1 kJ/mol (0.04%). That leaves out 1 whose repeat hadn't ended.", "products_less_reactants": {"enthalpy_at_298_K_kJ_per_mol": {"ωB97M-V": 104.1, "PBE0-D3(BJ)": 101.6, "r²SCAN-D4": 109.4, "ωB97M(2)": 104.1, "CCSD(T)": 108.2}, "agreement": "The 5 values agree on its sign. They span 8 kJ/mol, or 8% of ωB97M-V's.", "its_parts_kJ_per_mol": {"ωB97M-V electronic energy": 109.7, "spin–orbit shift": -0.3, "PBE0-D3(BJ) zero-point energy": -7.7, "heating to 298 K": 2.3}, "PBE0-D3(BJ)_entropy_at_298_K_J_per_mol_K": 21, "ωB97M-V_Gibbs_energy_at_1_bar_kJ_per_mol": {"298 K": 98, "500 K": 94, "700 K": 89}, "D3(BJ)_dispersion's_part_of_PBE0's_value_kJ_per_mol": -2.3}, "barrier": {"path": "One step, in the reactant's spin, in which one molecule of the co-reactant binds to the centre, and passes a hydrogen to the leaving ligand's donor atom. No other mechanism was searched, and one may be faster. Any complex of the two reactants isn't calculated here. Where a Lewis acid meets a base such as NH3 or H2O, the barrier from their complex can be higher by 100 kJ/mol or more.", "no_result": "The search ended on a saddle point, at 74 kJ/mol from the separate reactants in ωB97M-V's enthalpy, but there the moving hydrogen is 2.7 Å from the N that it leaves or joins, with almost no bond to it. So that is the top of a whole molecule's turning or parting, and isn't taken as this step's barrier. The transfer itself may have no saddle, or one that was missed."}, "species": [{"species": "HfF4", "name": "hafnium tetrafluoride", "formula": "F4Hf", "spin": "singlet", "starts_relaxed": {"by the learned potential": 16, "by DFT, until clearly higher": 3}, "in_PBE0-D3(BJ)": {"bonds_to_the_centre": [{"ligand": "F", "count": 4, "distances_Å": {"Hf–F": 1.887}, "bond_order": 0.84, "relaxed_force_constant_N_per_m": 435, "ligand's_intrinsic_charge_e": -0.5}], "angles_degrees": {"F–Hf–F": [109, 110]}, "centre's_charge_e": {"intrinsic": 1.99, "Bader": 2.82}, "dipole_moment_D": 0.0, "highest_filled_level_eV": -12.18, "orbital_gap_eV": 11.22, "zero_point_energy_kJ_per_mol": 21.0, "entropy_at_298_K_J_per_mol_K": 327, "strongest_harmonic_infrared_bands_[cm⁻¹,km/mol]": [[166, 71], [661, 463]], "atoms_Å": "Hf 0.000 0.000 0.000; F 1.370 -1.040 -0.776; F 0.581 1.788 0.159; F -0.416 -0.680 1.710; F -1.536 -0.066 -1.095"}}, {"species": "NH3", "name": "ammonia", "formula": "H3N", "smiles": "N", "spin": "singlet"}, {"species": "HfF3(NH2)", "name": "amidotrifluorohafnium", "formula": "H2F3HfN", "spin": "singlet", "starts_relaxed": {"by the learned potential": 24, "by DFT, until clearly higher": 3}, "in_PBE0-D3(BJ)": {"bonds_to_the_centre": [{"ligand": "F", "count": 3, "distances_Å": {"Hf–F": 1.9}, "bond_order": 0.81, "relaxed_force_constant_N_per_m": 409, "ligand's_intrinsic_charge_e": -0.51}, {"ligand": "NH2", "count": 1, "distances_Å": {"Hf–N": 2.004}, "bond_order": 1.07, "relaxed_force_constant_N_per_m": 356, "ligand's_intrinsic_charge_e": -0.34}], "angles_degrees": {"F–Hf–F": [109, 114], "F–Hf–N": [108, 110]}, "centre's_charge_e": {"intrinsic": 1.86, "Bader": 2.73}, "dipole_moment_D": 2.4, "highest_filled_level_eV": -8.2, "orbital_gap_eV": 7.42, "zero_point_energy_kJ_per_mol": 79.1, "entropy_at_298_K_J_per_mol_K": 367, "strongest_harmonic_infrared_bands_[cm⁻¹,km/mol]": [[446, 177], [639, 160], [651, 314], [1546, 45], [3574, 53]], "atoms_Å": "Hf 0.000 0.000 0.000; F -0.402 -1.698 -0.752; F -1.593 1.025 0.059; F 0.803 -0.262 1.696; N 1.315 0.969 -1.161; H 1.085 1.568 -1.941; H 2.321 0.924 -1.076"}}, {"species": "HF", "name": "hydrogen fluoride", "formula": "HF", "smiles": "F", "spin": "singlet"}], "run_times": ["search over shapes, conformers and spins, with the learned potential OrbMol-v2, 4 runs (2 to 7 atoms): 10 to 32 s each on 4 vCPUs (AMD EPYC).", "PBE0-D3(BJ) relaxations and vibrations, in the DFT code, 4 runs (2 to 7 atoms): 4 to 334 s each on 4 vCPUs (AMD EPYC).", "single points in four functionals, with PBE0's charges and bond orders, in the DFT code, 5 runs (2 to 9 atoms): 9 to 298 s each on 4 vCPUs (AMD EPYC, Intel Xeon).", "PBE0 single points without and with spin–orbit coupling, in the DFT code, 5 runs (2 to 9 atoms): 3 to 23 s each on 4 vCPUs (AMD EPYC, Intel Xeon).", "CCSD(T) in a triple-zeta basis, and MP2 in a quadruple-zeta one, in the DFT code (5 atoms): 28 s on 8 vCPUs (AMD EPYC).", "CCSD(T) in a triple-zeta basis, and MP2 in a quadruple-zeta one, in the DFT code, 2 runs (2 to 4 atoms): 3 s each on 4 vCPUs (AMD EPYC).", "CCSD(T) in a triple-zeta basis, and MP2 in a quadruple-zeta one, in the DFT code, 2 runs (7 to 9 atoms): 25 to 56 s each on 16 vCPUs (AMD EPYC).", "search for the saddle point, with the learned potential OrbMol-v2, 2 runs (9 atoms): 267 to 281 s each on 4 vCPUs (AMD EPYC).", "PBE0-D3(BJ) saddle search and vibrations, in the DFT code (9 atoms): 1,994 s on 4 vCPUs (Intel Xeon)."]}